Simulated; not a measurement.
{"formula": "I", "space_group": "Cmce", "property": "relaxed structure and ground state", "method": {"name": "SCAN", "program": "VASP 6.6.1", "in_general": "The crystal is relaxed with density functional theory in VASP, a plane-wave PAW code, using SCAN, a meta-GGA functional, with spin. DFT starts from a learned potential's guess (PET-MAD or PET-OMat) where that lies near the starting structure, and from the starting structure too where the guess goes far. A few collinear magnetic orders are tried wherever a moment survives, and the relaxation keeps the starting symmetry unless such an order lowers it. All this is at 0 K, for perfectly ordered crystals, without zero-point energy, spin–orbit coupling, a Hubbard U or long-range dispersion forces. VASP gives the energies, forces and stresses, and our own optimiser moves the atoms and the cell, with the stress corrected for the finite cutoff.", "caveats": ["Spin–orbit coupling, which is left out, may narrow this gap. In our tests on 207 iodides, pooled over methods from PBE and r²SCAN to hybrids and G₀W₀, it took 0.2 eV off the gap in the median, and up to 0.5."]}, "values": {"volume_Å3_per_atom": 43.01, "density_g_per_cm3": 4.9, "formation_energy_eV_per_atom": 0.0, "band_gap_eV": 1.2, "least_direct_gap_eV": 1.32, "magnetic_order": "none"}, "structure": {"cell": {"a": 7.67, "b": 4.572, "c": 9.811}, "sites": [["I", "8f", 0, 0.1574, 0.1208]], "relaxed_in": "SCAN", "starting_structure": "a measured one from the Crystallography Open Database", "before_relaxation": {"space_group": "Cmce", "cell": {"a": 7.255, "b": 4.795, "c": 9.78}, "sites": [["I", "8f", 0, 0.15, 0.117]]}}, "measured": ["Measured at an unlisted temperature: a = 7.255 Å, b = 4.795 Å and c = 9.780 Å (Harris et al., Journal of the American Chemical Society, 1928; COD 1010091). Cells that old were often given in kX units, and so may be 0.2% too short. The relaxed volume is 1.1% larger. In the measured cell, the relaxed fractional coordinates put every atom within 0.06 Å of its measured place."], "notes_on_the_results": {"notes": ["Relaxed I: space group Cmce, 4 atoms in the primitive cell, 43.01 Å³ per atom, 4.90 g/cm³", "Neighbours: I has 1 I at 2.77 Å.", "The strongest bonds, judged by their lengths, form separate I₂ groups, and the shortest contact between those is I–I at 3.41 Å.", "Formation energy: 0.000 eV per atom, from solid I₂ (space group Cmce).", "Magnetism: no moments survive from a start with parallel spins.", "Band gap (SCAN): 1.20 eV, indirect, from Γ to a point near k = (1, 0.11, 0). The least direct gap is 1.32 eV, at Γ. Spin–orbit coupling, which is left out, may narrow this gap. In our tests on 207 iodides, pooled over methods from PBE and r²SCAN to hybrids and G₀W₀, it took 0.2 eV off the gap in the median, and up to 0.5. Here k is in the reciprocal axes of the conventional cell."]}, "run_times": {"this_calculation": ["VASP, SCAN single point (4 atoms, 32 k-points, spin-polarised, light settings): 55 s on 4 vCPUs (AMD EPYC).", "The learned potential PET-OMat, finite-difference Hessian to precondition DFT's relaxation, 2 runs (4 atoms): 9 to 10 s each on 4 vCPUs (AMD EPYC).", "VASP, SCAN relaxation, 2 runs (4 atoms): 1.9 min (32 k-points, 4 steps) and 3.1 min (147 k-points, 5 steps) on 4 vCPUs (AMD EPYC).", "VASP, SCAN single point with band energies (4 atoms, 75 k-points, bands at 175 k-points): 3.8 min on 4 vCPUs (AMD EPYC).", "Together these used 40 vCPU-minutes."]}}